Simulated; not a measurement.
{"formula": "Cs3Pr2PmS6", "space_group": "C2/m", "property": "point defect", "of": {"defect": "N on S's site", "site": ["S", "8j", 0.2278, 0.3352, 0.6891]}, "method": {"name": "HSE06 supercell at one k-point, with the atoms held where r²SCAN+rVV10 left them after a search in PBEsol, and corrected for its size", "program": "VASP 6.6.1, with our DFT code for the band gap and the permittivities, and pydefect 0.10.1 for the correction"}, "notes": ["Charges from +3 to −1 were calculated, in a supercell of 48 atoms whose images lie 11.9 Å apart. There, at one mean-value k-point, away from Γ, VASP relaxed 23 defect structures with PBEsol, and then, with r²SCAN+rVV10, the best at each charge that the defect held. A relaxation stops, often at its first step in the second functional, once it is predicted to gain under 4 meV more in the first or 8 meV in the second, and that gain is counted. One that runs out of steps may have up to 50 meV left. The size correction (after Kumagai and Oba) uses a static permittivity of 8.7 to 14.4 by axis. Of two sites it is on the one that is lowest at a charge of −1, by 0.00 eV in PBEsol. Its other charges were started only there, and on another site its levels may differ.", "The remaining notes are on the crystal's structure and ground state.", "Pr and Pm are calculated as trivalent, with their 4f electrons held in the core, so those moments and levels are left out. Their PAW files are pslibrary's, regenerated with an added f projector that was set by agreement with VASP.", "The gap in r²SCAN+rVV10 is usually too narrow, but the 4f levels that are left out, above all Pr's and Tb's, can really lie inside a wide gap, and make the real one narrower still."], "caution": "Some of these results are doubtful; see the notes after them.", "values": {"host_band_gap_eV": 3.0, "stable_charges": [2, 1, -1], "transition_levels": [{"charges": "+2/+1", "above_valence_band_eV": 1.08, "below_conduction_band_eV": 1.92}, {"charges": "+1/-1", "above_valence_band_eV": 1.22, "below_conduction_band_eV": 1.78}]}, "structure": {"cell": {"a": 7.309, "b": 12.66, "c": 8.42, "beta": 106.81}, "sites": [["Cs", "2a", 0, 0, 0], ["Cs", "4g", 0, 0.3327, 0], ["Pr", "4h", 0, 0.1667, 0.5], ["Pm", "2d", 0, 0.5, 0.5], ["S", "4i", 0.2336, 0, 0.6893], ["S", "8j", 0.2278, 0.3352, 0.6891]], "relaxed_in": "r²SCAN+rVV10", "starting_structure": "a calculated one from the Alexandria database"}, "ground_state": {"method": "r²SCAN+rVV10", "program": "our DFT code", "energy_above_hull_meV_per_atom": 3, "magnetic_order_without_4f_moments": "none"}, "notes_on_the_results": {"notes": ["VASP then ran HSE06 on five of the defect's structures and on the perfect cell, with the atoms held. Those are the states that were stable in r²SCAN or might become so, and the hybrid hasn't tested any other charge. The valence-band top is the perfect cell's highest level, moved by r²SCAN's step from its k-point to the true top, and the gap of 3.0 eV is HSE06's by our DFT code. The 4f electrons of Pr and Pm are held in the core, so any band edge, level or trapping that they would bring is left out.", "As the Fermi level rises through the gap, the defect's charge goes from +2 to +1, then −1. (+2/+1) lies 1.08 eV above the valence-band top and 1.92 eV below the conduction-band bottom. (+1/−1) lies 1.22 eV above the valence-band top and 1.78 eV below the conduction-band bottom. It takes more than one electron at once (negative U), and there the charge 0 lies 0.29 eV higher.", "Counting from the valence-band top, the study from r²SCAN+rVV10's energies, in the same gap, has (+2/+1) at 1.03 eV; (+1/−1) at 1.04 eV.", "At a charge of −1, it has 1 Pm at 2.29 Å and 2 Pr at 2.34 Å, where S had 1 Pm at 2.85 Å, 2 Pr at 2.89 Å and 3 Cs at 3.49 Å (of which 3 Cs are now 3.89 to 3.95 Å away), and lies 0.6 Å off the site. At a charge of +1, it has 1 S at 1.78 Å, 1 Pm at 2.33 Å and 1 Pr at 2.37 Å, where S had 1 Pm at 2.85 Å, 2 Pr at 2.89 Å and 3 Cs at 3.49 Å (of which 3 Cs are now 4.09 to 5.75 Å away and 1 Pr is now 4.75 Å away), and lies 2.5 Å off the site. At a charge of +2, with one unpaired electron and 69% of the atoms' spin on one N, it has 1 S at 1.68 Å, 1 Pm at 2.36 Å and 1 Pr at 2.42 Å, where S had 1 Pm at 2.85 Å, 2 Pr at 2.89 Å and 3 Cs at 3.49 Å (of which 3 Cs are now 4.27 to 5.41 Å away and 1 Pr is now 4.00 Å away), and lies 2.1 Å off the site.", "At a charge of +3, HSE06 leaves a force of 1.5 eV/Å, net of any in the perfect cell, on an atom of a localised state that misses being stable by 0.10 eV, so that state might gain up to some tenths of an eV by relaxing.", "At a charge of +1 and +2 it has moved so far that it is really an interstitial beside a vacancy. Only the nearest neighbours are listed, so longer bonds may be left out.", "HSE06 often makes so wide a gap too narrow, by a few tenths of an eV or, in the widest, by over 2 eV, so levels may lie further from one edge or both than is given, and one just inside the true gap may be missed."], "on_the_method": {"known_error": "Only two deep acceptors' levels were checked, which were 0.06 and 0.13 eV deeper than measured."}}, "run_times": {"this_property": ["Our DFT code, r²SCAN single point, 2 runs (12 atoms): 15 s (30 k-points) and 28 s (100 k-points) on 4 vCPUs (Intel Xeon).", "Our DFT code, r²SCAN single point with band energies, 2 runs (12 atoms, 30 k-points): 12 s (bands at 77 k-points) and 14 s (bands at 51 k-points) on 16 vCPUs (Intel Xeon).", "Our DFT code, r²SCAN single point with band energies, 2 runs (12 atoms): 18 s (48 k-points, bands at 4 k-points) and 29 s (30 k-points, bands at 36 k-points) on 4 vCPUs (Intel Xeon).", "Our DFT code, HSE06 single point with band energies (12 atoms, 30 k-points, bands at 5 k-points): 2.4 min on 16 vCPUs (AMD EPYC).", "Our DFT code, r²SCAN DFPT Γ-point phonons, permittivity and Born charges with their ground state (12 atoms, 45 k-points, 288-point k-mesh for the field's response in a reduced basis, 336-point k-mesh for the sum of the electric susceptibility): 4.1 min on 16 vCPUs (AMD EPYC).", "pydefect, finite-size charge corrections, 29 runs: 1 to 2 s each on 4 vCPUs (AMD EPYC), summing to 49 s.", "Its runs, timed or not, include those on the perfect crystal, and the semilocal search for the defect's structures."]}}